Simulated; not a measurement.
{"formula": "Li5Au6Sn", "space_group": "Immm", "property": "orbital make-up of the electronic states", "method": {"name": "r²SCAN, with Löwdin's projections of the states", "program": "our DFT code", "known_error": "In our tests on 61 crystals, our DFT code and VASP agreed within 0.05 eV on a centre and 1 point on a share nine times in ten, but another choice of orbitals often changes a share by 10 to 60% of itself, and typically moves a centre by 0.1 eV, or by 0.3 for an early metal's d and 0.7 for a metal's p."}, "notes": ["Our DFT code projects the states on free atoms' orbitals, made orthogonal by Löwdin's method, and our own script averages over energy, so counts and shares are approximate.", "A shell's centre is the mean energy of the middle 80% of its filled states, over all its element's atoms, and its marks are the means around their 10% and 90% points. Its count includes its share of the bonds, so a formally empty shell has one too.", "Energies are from the Fermi level, and states are counted down to −12 eV, or −17 for Sn 5s and Sn 5p. A shell may have gaps between its marks, so its centre is a mean and needn't be a level. Weight in a distant band can pull a mark far out, and the centre too.", "Densities of states are of both spins, and are converged to about 5%, except beside narrow peaks and in dips. Those at the Fermi level are averaged over about 0.1 eV, so beside a steep edge they take in its tail.", "These states are calculated without spin–orbit coupling, which would split Au 5d and Sn 5p."], "caution": "Some of these results are doubtful; see the notes after them.", "structure": {"cell": {"a": 4.422, "b": 6.493, "c": 13.222}, "sites": [["Li", "2a", 0, 0, 0], ["Li", "4i", 0, 0, 0.3402], ["Li", "4j", 0.5, 0, 0.1724], ["Au", "4h", 0, 0.279, 0.5], ["Au", "8l", 0, 0.2332, 0.174], ["Sn", "2d", 0.5, 0, 0.5]], "relaxed_in": "r²SCAN", "starting_structure": "a calculated one from the Open Quantum Materials Database"}, "values": {"filled_shells": {"Au 5d": {"electrons_per_atom": 9.8, "centre_eV": -4.5, "lower_mark_eV": -5.6, "upper_mark_eV": -3.2}, "Sn 5s": {"electrons_per_atom": 1.6, "centre_eV": -7.49, "lower_mark_eV": -9.7, "upper_mark_eV": -1.4}, "Sn 5p": {"electrons_per_atom": 3.2, "centre_eV": -3.68, "lower_mark_eV": -6.7, "upper_mark_eV": -0.5}}, "states_at_the_fermi_level_per_eV_per_atom": 0.2, "mean_states_per_eV_per_atom_in_ranges_from_the_fermi_level": {"−1.5 to 0 eV": 0.25, "−0.3 to 0 eV": 0.22, "0 to 0.3 eV": 0.23, "0 to 1.5 eV": 0.23}, "shares_at_the_fermi_level_percent": {"Sn 5p": 21, "Au 5d": 12, "Sn 5s": 3, "the rest": 64}, "states_at_the_fermi_level_per_eV_per_atom_of_its_element": {"Au 5d": 0.049, "Sn 5s": 0.074, "Sn 5p": 0.49}}, "ground_state": {"method": "r²SCAN", "program": "our DFT code", "energy_above_hull_meV_per_atom": 5, "magnetic_order": "none"}, "notes_on_the_results": {"notes": ["Within 1.5 eV of the Fermi level the density of states, per eV and atom and averaged over about 0.1 eV, is highest (0.31) at the lower end of that range. Within 1.5 eV of the Fermi level it is lowest (0.20) at the Fermi level.", "The rest of the states lies in shells that aren't named, such as most elements' outer s, or in no orbital, as between the atoms. At the Fermi level it is so large that the named shells are a poor description. Most metals' empty p shells aren't projected on, so their neighbours' counts and shares take in part of that weight.", "The remaining notes are on the crystal's structure and ground state.", "The crystal's relaxation began in space group C2/m with 12 atoms in the primitive cell, and ended within 0.03 Å of the higher symmetry of space group Immm."]}, "run_times": {"this_property": ["Our DFT code, r²SCAN single point with density of states (12 atoms, 324 k-points, 1,936-point k-mesh for the density of states): 54 s on 16 vCPUs (Intel Xeon)."]}}